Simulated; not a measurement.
{"material": "amorphous SiO₂/largely crystalline HfO₂ with an oxide layer of 75% B and 25% In", "family": "dipole layers between amorphous silica and largely crystalline hafnia", "design": {"dopant": "B", "codopant": "In", "share": 25}, "added_cations_1e14_per_cm2": {"B": 5.44, "In": 1.81}, "method": "Learned potentials made this structure. NEP89 quenched the two films, and PET-MAD relaxed them, and then, with every mass set to 25 u, melted the middle of the stack at 5000 K, held it at 3200 K for 4.5 ps, cooled it to 1400 K in 9 ps and then to 100 K, and relaxed it. r²SCAN at 500 eV (PAW, Γ point, dipole correction) then relaxed it for up to 12 steps, towards 0.12 eV/Å. Atoms tagged 0 stayed where the potentials put them, and those tagged 2 moved as one body. The undoped stacks' and crystalline oxides' values were calculated beforehand in the DFT code, with the same PAW files. A threshold shift is the vacuum step of a blank, which is the same stack with a layer of HfO₂, less this stack's.", "check_against_measurements": "This method missed its check: for six elements, differences between mean shifts were 0.32 V off, where 0.25 was allowed and predicting no change gives 0.44. That supports a large change's direction, and not its size. The other quantities are unchecked. No measured shift was compared for B. No measured shift was compared for In.", "limits": "There is no silicon channel, gate metal or fixed charge, and the layer was put at the interface by hand. The potentials have no explicit long-range electrostatics. PET-MAD's energies favour large dipoles more than r²SCAN's do, so it probably exaggerates differences between layers. The slab's free faces can set its gap. The melt's height is fixed by an assumed volume for each oxide, which the added thickness mostly repeats.", "note": "This is one small glass. Its step scatters from glass to glass by 0.6 to 1.2 V, depending on the layer, so only the mean of many is a prediction. A state's shares are as the DFT code divides it among the atoms, and another division would give other shares.", "zero_of_the_shifts": "The blank only adds HfO₂ to HfO₂, which should shift nothing, yet its vacuum step lies 0.26 ± 0.05 V from that of the stack with no layer, for an unknown cause. So the zero of these shifts is unsure by about that much, and those from the blank were mostly more negative than the measured ones. This layer's mean shift is negative from the blank and positive from the stack with no layer, so the calculation doesn't show which way it moves a threshold.", "threshold_shift_of_all_cells_V": {"mean": -0.153, "standard_error": 0.076, "cells": 126, "mean_from_the_stack_with_no_layer": 0.111}, "r2SCAN": {"vacuum_step_hafnia_less_silica_eV": -0.125, "slab_gap_eV": 3.013, "highest_filled_state_shares": {"O": 0.93, "Si": 0.0, "Hf": 0.06, "B": 0.01, "In": 0.0}, "lowest_empty_state_shares": {"O": 0.57, "Si": 0.03, "Hf": 0.06, "B": 0.01, "In": 0.32}, "threshold_shift_V": -1.244, "largest_force_left_eV_per_angstrom": 0.111, "dopants": {"B": {"effective_coordination_number": 2.94, "oxygen_bond_angstrom": 1.37, "share_of_its_oxygens_on_Si": 0.41, "share_of_its_oxygens_on_Hf": 0.53}, "In": {"effective_coordination_number": 4.19, "oxygen_bond_angstrom": 2.081, "share_of_its_oxygens_on_Si": 0.29, "share_of_its_oxygens_on_Hf": 0.71}}, "Si_O_Si_bridges": 40, "oxygens_on_one_Si": 16, "O_O_bonds": 0}, "structure_from_the_learned_potentials": {"cell_angstrom": [10.5, 10.5, 29.0], "elements": "O O Si O O O O Si Si O O Si O O O Si O O Si Si Si O O Si O O O Si O O Si Si O O O O O Si Si O O O Si Si O O Si O O Si O O O O O O O O O Si O Si Si O O O O Si Si O O Si Hf O O O Hf Hf O O O Hf O Hf O Hf Hf O O Hf Hf O O O O Hf O O O O Hf Hf O Hf Hf O O O O O O O O O Hf Hf Hf Hf O O O O O Hf O O Hf O O O O Hf O O O Hf Hf O O O Hf O O O O O B In O In O O O O B B O B O B O B O O", "tags": "10001011101011000110110111110011001110110101000100010101111001010000100011221212111121222222212221121212211211221112122212211111111212221122122111111111111111111111", "positions_angstrom": [[9.741, 2.575, 10.808], [0.514, 7.755, 8.225], [7.578, 5.099, 6.263], [5.448, 2.96, 7.617], [9.98, 10.328, 11.352], [6.96, 9.418, 6.046], [6.777, 6.36, 10.046], [8.543, 3.494, 11.444], [2.7, 0.469, 9.739], [1.35, 4.02, 5.679], [1.445, 7.806, 12.563], [0.034, 3.964, 6.663], [1.312, 1.24, 10.057], [6.439, 3.598, 14.871], [3.249, 5.728, 5.909], [6.077, 6.374, 8.517], [7.47, 6.648, 5.689], [9.508, 6.346, 9.491], [10.21, 1.107, 10.287], [3.808, 7.034, 6.673], [5.763, 2.83, 10.895], [7.256, 3.262, 10.486], [5.039, 7.69, 5.844], [8.851, 0.992, 16.871], [8.59, 7.826, 11.508], [7.611, 10.077, 10.628], [5.655, 1.236, 10.705], [5.153, 3.077, 13.998], [6.71, 7.757, 7.95], [0.316, 5.029, 7.855], [6.257, 10.476, 9.897], [1.592, 2.178, 14.521], [4.504, 6.445, 8.047], [2.979, 3.756, 7.75], [8.681, 5.123, 11.546], [3.191, 10.256, 11.138], [2.549, 5.402, 12.536], [4.164, 3.02, 8.574], [8.355, 6.428, 10.597], [8.119, 9.908, 13.209], [4.05, 3.232, 5.426], [1.557, 6.193, 10.171], [5.555, 2.891, 6.011], [8.611, 9.452, 11.678], [9.461, 0.794, 8.857], [3.743, 1.508, 8.983], [9.966, 0.881, 7.328], [5.252, 9.218, 10.07], [0.534, 10.145, 7.015], [2.902, 4.169, 6.159], [2.411, 9.718, 8.754], [3.569, 7.524, 11.142], [6.595, 4.036, 5.499], [5.482, 3.147, 12.428], [0.008, 2.388, 7.051], [8.342, 2.931, 12.928], [4.96, 9.068, 12.783], [2.058, 3.14, 13.253], [2.426, 2.638, 15.87], [0.559, 6.25, 8.866], [9.084, 4.483, 6.098], [4.248, 8.997, 11.338], [1.488, 8.949, 7.669], [4.678, 3.66, 9.981], [8.576, 0.774, 6.518], [6.12, 1.372, 5.836], [6.996, 5.216, 7.799], [7.029, 0.372, 6.772], [2.233, 6.719, 11.596], [2.605, 8.134, 6.783], [6.599, 0.377, 8.396], [6.583, 7.89, 6.326], [2.94, 6.823, 15.829], [2.93, 8.952, 19.978], [6.458, 5.538, 23.566], [1.539, 0.29, 21.76], [4.246, 3.459, 19.529], [2.65, 9.036, 22.041], [9.892, 9.402, 14.658], [9.316, 3.788, 21.561], [7.589, 7.234, 15.027], [8.684, 3.121, 14.832], [2.784, 2.088, 19.985], [1.468, 5.504, 18.464], [4.016, 2.04, 23.53], [4.048, 0.177, 15.665], [0.064, 0.286, 23.147], [4.069, 0.29, 21.566], [9.264, 2.039, 23.521], [2.653, 2.039, 22.05], [7.9, 5.537, 22.038], [9.263, 5.542, 23.517], [6.46, 9.032, 23.566], [8.743, 2.636, 17.0], [1.207, 2.038, 23.574], [5.315, 0.284, 23.151], [4.066, 3.786, 21.566], [5.668, 9.491, 15.996], [1.936, 5.002, 16.243], [6.785, 3.785, 21.759], [9.43, 6.805, 15.998], [5.313, 7.284, 23.144], [5.337, 5.34, 19.488], [5.314, 3.786, 23.151], [7.902, 2.036, 22.043], [9.749, 5.643, 17.628], [7.702, 0.284, 17.684], [1.536, 3.788, 21.76], [8.3, 5.475, 19.856], [5.297, 1.911, 19.49], [9.314, 7.286, 21.554], [6.786, 0.286, 21.756], [2.802, 5.596, 19.939], [3.0, 8.795, 15.197], [3.729, 0.362, 19.305], [0.061, 3.787, 23.149], [1.282, 9.02, 14.149], [2.65, 5.539, 22.044], [1.206, 5.54, 23.568], [9.318, 0.291, 21.559], [4.821, 6.608, 15.177], [4.064, 7.285, 21.56], [6.459, 2.034, 23.57], [6.869, 9.061, 18.076], [8.627, 7.969, 17.452], [5.208, 9.257, 19.137], [4.154, 7.444, 19.466], [0.435, 3.875, 19.017], [0.041, 2.499, 14.711], [0.857, 7.35, 15.371], [0.637, 7.147, 19.168], [0.061, 7.287, 23.141], [8.821, 5.026, 15.207], [1.533, 7.288, 21.749], [4.016, 9.035, 23.516], [7.9, 9.036, 22.036], [9.051, 3.832, 18.871], [7.979, 8.808, 19.816], [6.784, 7.286, 21.749], [1.208, 9.034, 23.566], [9.22, 7.203, 19.326], [9.265, 9.038, 23.511], [4.014, 5.54, 23.521], [3.968, 4.234, 14.082], [10.442, 0.152, 19.483], [3.077, 7.0, 17.726], [0.642, 0.279, 18.269], [5.956, 8.3, 14.355], [3.215, 3.883, 17.778], [6.552, 5.503, 15.694], [4.74, 1.612, 14.486], [8.484, 0.764, 15.206], [5.989, 7.076, 18.139], [8.773, 1.894, 19.9], [8.844, 10.201, 14.355], [2.852, 4.259, 13.253], [1.945, 0.566, 14.395], [6.131, 5.73, 18.458], [6.83, 4.869, 17.647], [9.525, 0.792, 20.197], [4.237, 0.786, 17.399], [2.56, 3.784, 16.6], [1.938, 0.148, 18.193], [10.353, 0.485, 17.13]]}, "structure_after_r2SCAN": {"cell_angstrom": [10.5, 10.5, 29.0], "elements": "O O Si O O O O Si Si O O Si O O O Si O O Si Si Si O O Si O O O Si O O Si Si O O O O O Si Si O O O Si Si O O Si O O Si O O O O O O O O O Si O Si Si O O O O Si Si O O Si Hf O O O Hf Hf O O O Hf O Hf O Hf Hf O O Hf Hf O O O O Hf O O O O Hf Hf O Hf Hf O O O O O O O O O Hf Hf Hf Hf O O O O O Hf O O Hf O O O O Hf O O O Hf Hf O O O Hf O O O O O B In O In O O O O B B O B O B O B O O", "tags": "10001011101011000110110111110011001110110101000100010101111001010000100011221212111121222222212221121212211211221112122212211111111212221122122111111111111111111111", "positions_angstrom": [[9.755, 2.622, 10.735], [0.514, 7.755, 8.225], [7.578, 5.099, 6.263], [5.448, 2.96, 7.617], [9.907, 10.37, 11.338], [6.96, 9.418, 6.046], [6.768, 6.369, 10.045], [8.503, 3.485, 11.33], [2.674, 0.489, 9.719], [1.35, 4.02, 5.679], [1.357, 7.881, 12.309], [0.034, 3.964, 6.663], [1.29, 1.26, 10.022], [6.414, 3.583, 14.734], [3.249, 5.728, 5.909], [6.077, 6.374, 8.517], [7.47, 6.648, 5.689], [9.519, 6.338, 9.494], [10.197, 1.134, 10.275], [3.808, 7.034, 6.673], [5.8, 2.889, 10.809], [7.266, 3.304, 10.29], [5.039, 7.69, 5.844], [8.728, 1.04, 16.63], [8.607, 7.804, 11.491], [7.564, 9.936, 10.508], [5.709, 1.278, 10.715], [5.147, 3.112, 13.832], [6.71, 7.757, 7.95], [0.316, 5.029, 7.855], [6.222, 10.493, 9.882], [1.525, 2.187, 14.198], [4.504, 6.445, 8.047], [2.979, 3.756, 7.75], [8.653, 5.102, 11.521], [3.116, 10.292, 11.128], [2.541, 5.534, 12.562], [4.164, 3.02, 8.574], [8.353, 6.419, 10.59], [7.933, 9.888, 13.08], [4.05, 3.232, 5.426], [1.607, 6.142, 10.105], [5.555, 2.891, 6.011], [8.563, 9.43, 11.608], [9.461, 0.794, 8.857], [3.743, 1.508, 8.983], [9.966, 0.881, 7.328], [5.143, 9.297, 9.966], [0.534, 10.145, 7.015], [2.902, 4.169, 6.159], [2.411, 9.718, 8.754], [3.58, 7.551, 11.082], [6.595, 4.036, 5.499], [5.511, 3.36, 12.29], [0.008, 2.388, 7.051], [8.163, 2.808, 12.727], [4.929, 9.213, 12.669], [2.069, 3.183, 12.974], [2.265, 2.661, 15.573], [0.559, 6.25, 8.866], [9.084, 4.483, 6.098], [4.19, 9.052, 11.261], [1.488, 8.949, 7.669], [4.669, 3.702, 9.938], [8.576, 0.774, 6.518], [6.12, 1.372, 5.836], [6.996, 5.216, 7.799], [7.029, 0.372, 6.772], [2.226, 6.76, 11.506], [2.605, 8.134, 6.783], [6.599, 0.377, 8.396], [6.583, 7.89, 6.326], [2.905, 6.799, 15.41], [2.809, 8.957, 19.563], [6.312, 5.553, 23.153], [1.393, 0.305, 21.347], [4.117, 3.481, 19.124], [2.504, 9.052, 21.629], [9.839, 9.526, 14.361], [9.17, 3.804, 21.148], [7.615, 7.157, 14.614], [8.635, 3.127, 14.605], [2.657, 2.106, 19.555], [1.351, 5.597, 18.053], [3.87, 2.055, 23.117], [4.079, 0.109, 15.254], [-0.082, 0.302, 22.734], [3.923, 0.306, 21.153], [9.119, 2.055, 23.108], [2.507, 2.055, 21.638], [7.754, 5.553, 21.625], [9.117, 5.558, 23.104], [6.314, 9.048, 23.153], [8.701, 2.681, 16.731], [1.061, 2.053, 23.161], [5.169, 0.3, 22.738], [3.921, 3.802, 21.154], [5.72, 9.468, 15.698], [1.802, 5.034, 15.828], [6.64, 3.801, 21.346], [9.401, 6.817, 15.657], [5.167, 7.3, 22.731], [5.202, 5.376, 19.156], [5.168, 3.801, 22.739], [7.756, 2.052, 21.631], [9.648, 5.685, 17.29], [7.576, 0.348, 17.435], [1.39, 3.803, 21.348], [8.179, 5.533, 19.479], [5.166, 1.935, 19.055], [9.168, 7.302, 21.142], [6.64, 0.302, 21.344], [2.658, 5.646, 19.531], [2.966, 8.792, 14.86], [3.6, 0.368, 18.892], [-0.085, 3.803, 22.736], [1.221, 9.096, 13.896], [2.504, 5.555, 21.631], [1.06, 5.556, 23.155], [9.172, 0.307, 21.146], [4.826, 6.656, 14.838], [3.918, 7.3, 21.147], [6.313, 2.049, 23.157], [6.748, 9.092, 17.696], [8.497, 8.002, 17.042], [5.081, 9.268, 18.739], [4.04, 7.456, 19.068], [0.368, 3.961, 18.68], [-0.041, 2.458, 14.282], [0.802, 7.422, 15.07], [0.525, 7.25, 18.731], [-0.085, 7.302, 22.728], [8.846, 5.017, 14.883], [1.387, 7.303, 21.336], [3.87, 9.051, 23.104], [7.754, 9.052, 21.623], [8.991, 3.865, 18.621], [7.861, 8.837, 19.431], [6.638, 7.302, 21.336], [1.062, 9.05, 23.153], [9.109, 7.255, 18.94], [9.119, 9.054, 23.099], [3.868, 5.556, 23.109], [3.926, 4.233, 13.985], [10.338, 0.14, 19.112], [3.01, 6.999, 17.297], [0.534, 0.268, 17.901], [6.042, 8.288, 14.055], [3.145, 3.979, 17.364], [6.522, 5.534, 15.434], [4.733, 1.615, 14.147], [8.347, 0.812, 14.979], [5.904, 7.076, 17.781], [8.69, 1.907, 19.501], [8.737, 10.265, 14.156], [2.838, 4.297, 13.128], [1.929, 0.596, 14.05], [6.022, 5.735, 18.137], [6.723, 4.852, 17.357], [9.413, 0.788, 19.807], [4.121, 0.742, 16.968], [2.438, 3.837, 16.228], [1.824, 0.131, 17.792], [10.228, 0.494, 16.785]]}, "run_times": ["melt and quench of 2 cells with the learned potential PET-MAD, 64 runs (164 atoms): 2,029 to 5,369 s each on 4 vCPUs (AMD EPYC, Intel Xeon).", "r²SCAN relaxation, 127 runs (164 atoms): 110 to 740 s each on 16 vCPUs (AMD EPYC, Intel Xeon).", "HSE06 single point, 4 runs (164 atoms): 589 to 679 s each on 16 vCPUs (AMD EPYC)."]}